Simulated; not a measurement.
{"formula": "Ti3TaSn2", "space_group": "Cmmm", "property": "optical response and colour of a metal", "method": {"name": "r²SCAN", "program": "dft", "known_error": "In our tests on 21 metals, its reflectance near 633 nm missed the measured one by 4 percentage points in the median, but by 19 to 28 in copper, TiN and AuAl₂, and in an earlier test by 38 in VN."}, "notes": ["The spectrum is that of independent particles, without local fields or spin–orbit coupling. The free electrons' damping isn't calculated, but taken as 0.1 eV. The transitions between bands are smeared by 0.1 eV, and their lifetimes, which would smooth peaks and dips, are left out.", "A reflectance is a flat surface's at normal incidence, and the colour is that of its mirror reflection in daylight. They and ε are means over polarisations. The film is free-standing and has that mean ε, and the sunlight is AM1.5G. The sphere is far smaller than the wavelength, and a value for a range is a mean over photon energy.", "These are the figures of the magnetic order that is given, and can change much with that order. The plasma energy and colour can be far off if the moments are false.", "The lowest plasmon is taken as the first energy at which ε₁ rises through zero with an ε₂ under 2, or under 5 if that zero is sharp. The strongest peak of energy loss can lie far higher. Over 8 eV ε₁ often grazes zero, so the plasmon can be many eV wide, and another zero could have counted. Its energy hasn't been tested against measurement."], "caution": "The crystal's structure or ground state is in some doubt; see the notes after the results.", "structure": {"cell": {"a": 4.396, "b": 13.384, "c": 3.731}, "sites": [["Ti", "2a", 0, 0, 0], ["Ti", "4i", 0, 0.3306, 0], ["Ta", "2c", 0.5, 0, 0.5], ["Sn", "4j", 0, 0.1564, 0.5]], "relaxed_in": "r²SCAN", "starting_structure": "a calculated one from the Alexandria database"}, "values": {"unscreened_plasma_energy_of_free_electrons_eV": 2.91, "least_unscreened_plasma_energy_over_polarisations_eV": 2.7, "polarisation_of_plasmon_and_onset": "along a", "lowest_plasmon_eV": 17.27, "interband_onset_eV": null, "reflectance_percent": {"450 nm": 48, "550 nm": 53, "633 nm": 56, "650 nm": 57}, "permittivity_at_633_nm": {"ε1": -0.46, "ε2": 23}, "interband_ε2": {"0.5 eV": 49, "0.75 eV": 39, "1 eV": 35, "1.25 eV": 30, "1.5 eV": 28, "2 eV": 22, "3 eV": 15, "5 eV": 11}, "plasmonic_quality_−ε1/ε2_at_633_nm": 0.02, "colour_CIELAB": {"L*": 78, "a*": 1, "b*": 6, "C*": 6}, "sunlight_absorbed_by_an_opaque_piece_percent": 44, "daylight_through_a_10_nm_film_percent": 23, "width_of_hyperbolic_range_eV": 0.0, "absorption_of_a_small_sphere_in_water_um2_per_um3": {"400 to 700 nm": 14, "700 to 1350 nm": 4.3}, "mean_interband_ε2_from_800_to_2500_nm": 35}, "ground_state": {"method": "r²SCAN", "program": "dft", "energy_above_hull_meV_per_atom": 22, "magnetic_order": "ferromagnetic", "kind_of_order_is_decided_in_this_method": false}, "notes_on_the_results": {"notes": ["The free electrons' plasma energy is 2.91 eV (3.2 along a, 2.9 along b and 2.7 along c). The plasmon is given for light polarised along a, where the crystal conducts best. That polarisation's ε₁ first rises through zero at 0.66 eV, but with an ε₂ of 43 that is too damped to count as a plasmon. The lowest zero that is sharp, or has little loss, is the plasmon at 17.27 eV.", "For light polarised along a, the ε₂ of the transitions between bands is already over 1 at 0.3 eV, the lowest energy that is looked at, so no onset is given. A clear window, in which it stays under 1 just above the plasmon, is looked for only where the plasmon lies under 5 eV.", "At 633 nm, by axis, ε is 0.60 + 23i along a, −2.8 + 26i along b and 0.83 + 20i along c. Depending on the polarisation, it reflects 56% along a, 60% along b and 53% along c, a contrast of 7 points.", "The absorption of a small sphere of it in water has no strong, clear peak between 0.5 and 5 eV, but rises to 43 μm² per μm³ by 5 eV. The sphere's plasmon needs ε₁ near −3.5 and a small ε₂.", "From 5.07 eV to 6.06 eV, ε₁ is negative for one polarisation and positive for another, and that is the widest of several such stretches. But to count as hyperbolic it has to be larger in size than ε₂ in both, and no such range is 0.05 eV wide. Within that stretch it comes nearest at 5.56 eV, where ε is −2.5 + 10i along a, 1.4 + 9.8i along b and −0.38 + 12i along c.", "The remaining notes are on the crystal's structure and ground state.", "Another structure of this formula, one built by analogy with a form of Ti₃NbAl₂, in space group P-3m1, lies 13 meV per atom below the crystal.", "The magnetic order is undecided, since the lowest states are too close to rank with confidence. DFT often gives a metal weak moments that the real one lacks, so this one's may not be real."]}, "run_times": {"this_property": ["r²SCAN single point with independent-particle optics (6 atoms, 864 k-points, 432-point k-mesh for the optics, 93 bands, k·p interpolation between the k-points, spin-polarised): 25 s on 16 vCPUs (AMD EPYC)."]}}